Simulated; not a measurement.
{"about": "The threshold displacement energy is the least kinetic energy that one atom of a crystal has to be given for a defect to be left behind. It decides which ions and electrons damage the crystal in plasma etching, ion implantation and electron microscopy, and it depends strongly on the direction of the kick.", "case": "C, bonded to 4 C, in C (diamond structure), kicked in one direction (about 3° off [1 0 0], 52° from pointing at a bonded neighbour)", "series": ["Displacing C, bonded to 4 C, in C (diamond structure), as the kick's direction (indexed in cubic axes) changes", "Displacing an atom A, bonded to 4 A, in crystals A of the diamond structure, with the kick's direction fixed (about 3° off [1 0 0], 52° from pointing at a bonded neighbour), as the crystal changes"], "method": "Born–Oppenheimer molecular dynamics in r²SCAN, in VASP (plane waves to 400 eV, the PAW files C_GW_new, the Γ point alone, no spin, and Gaussian smearing of 0.1 eV), in a cell of 184 atoms at the lattice constants of r²SCAN. One atom of the relaxed crystal is given the kick, and our own velocity Verlet integrator moves the atoms on VASP's forces. Friction on the half of the atoms that lie farthest from the kick stands in for the rest of the crystal. A trajectory ends once every atom is back on a site of its own element, though not necessarily its first one, or once the damage has stopped changing. What is left is then relaxed, and counts as damage if an atom is still out of place and the cell lies over 0.5 eV above the perfect one. The kick is raised in strides of 20%, or more while no atom gets far, and the first stride that leaves damage is halved. Where an atom first went over 1.8 bonds and came back, at under two thirds of the threshold, the kicks 9.5% on either side are tried too.", "limits": "The nuclei are classical and start at rest, with no thermal or zero-point motion, which would blur the threshold. The electrons stay in their lowest state without spin, so excited states and doping play no part. The cell as a whole is neutral, though a vacancy and an interstitial in it can take opposite charges. Damage counts as lasting if it's still there at the end, however small the barrier to its healing, so much of it may not survive at room temperature. A stronger kick doesn't always leave more damage, and a narrow window of damage can be missed between the kicks that were tried, or below them.", "tests_of_the_method": "The cell's size, the friction and the rules for ending a trajectory were tested without DFT, on 180 thresholds in eight classical models of Si, diamond, SiC, GaN, CdTe, quartz and MgO, against longer runs in cells of about 4,000 atoms with no friction, and with the damage relaxed in both. Of the thresholds for any damage, 60% were the same and 86% within 20%, but 8% differed by over a factor of 1.5, and those for a vacancy and an interstitial did about as well. In the same models a search in steps of 9.5% found a lower window of damage in a tenth of the cases, a median 30% lower. The PAW files' errors at short range are from two free atoms' energy in r²SCAN, in VASP at 400 eV, less that with all electrons, in PySCF. Of 24 relaxed vacancy–interstitial pairs that were drawn at random (in Al2O3, AlN, GaAs, Ge, MgO, Si3N4, SiC, SiGe, SiO2), and run for 0.5 ps at about 250 K, 24 lasted. ", "lab_check": "In tetrahedral semiconductors this method passed its check against measurements. It sets r²SCAN's least threshold for a vacancy and an interstitial, over 10 to 16 directions, against one study's least threshold for each atom, as measured by irradiation with electrons: Si in Si, 10.4 against 12.9 eV (−19%, Loferski and Rappaport, Phys. Rev. 111, 432 (1958)); Ge in Ge, 9.52 against 14.5 eV (−34%, Loferski and Rappaport, Phys. Rev. 111, 432 (1958)); C in diamond, 31.1 against 35 eV (−11%, Phys. Rev. B 14, 3690 (1976)); C in SiC (3C), 18 against 21 eV (−14%, Limoge, C. R. Physique 9, 370 (2008)); As in GaAs, 10.4 against 10 eV (+4%, Barry et al., IEEE Trans. Nucl. Sci. 37, 1726 (1990)); P in InP, 10.4 against 8 eV (+30%, Massarani and Bourgoin, Phys. Rev. B 34, 2470 (1986)); Ga in GaN, 23.7 against 19 eV (+25%, IEEE Trans. Nucl. Sci. (2002)). The median error is 19%, against a pass mark of 25%. Of the 13 pairs whose measured values differ by a factor of 1.5 or more, 11 are in the right order, against a mark of 80%, and the error in their log ratios is 32% of those ratios' size, against a mark of 50%. Our rule for an empty site was changed after InP's first results had been seen. That is 7 of the 14 atoms that were planned, and the rest were left out for their cost and their little use in chips. Indium in InP wasn't among them, as its two measurements disagree (3 to 4 eV, and 6.7), but our 10.4 eV is at least 55% over both, and with 6.7 the pairs' order would just miss its mark. Our damage may be among any element and has to last only a picosecond or less, whereas a measurement is put down to one element, and sees only defects that last far longer.", "crystal_in_r²SCAN": {"name": "C (diamond structure)", "axes_in_which_directions_are_indexed_Å": {"a": [3.558, 0.0, 0.0], "b": [0.0, 3.558, 0.0], "c": [0.0, 0.0, 3.558]}, "volume_per_atom_Å³": 5.63, "masses_Da": {"C": 12.01}, "shortest_distance_between_the_supercell's_images_Å": 11.0, "the_struck_atom's_bonds_Å": {"C": [1.54, 1.54, 1.54, 1.54]}, "the_struck_atom's_Bader_charge": 0.0, "mean_Bader_charges": {"C": 0.0}}, "direction": {"name": "about 3° off [1 0 0], 52° from pointing at a bonded neighbour", "unit_vector": [0.999, 0.048, 0.021], "atoms_near_its_line": [{"element": "C", "ahead_Å": 0.83, "aside_Å": 1.3}, {"element": "C", "ahead_Å": 0.95, "aside_Å": 1.21}, {"element": "C", "ahead_Å": 2.64, "aside_Å": 1.31}, {"element": "C", "ahead_Å": 2.69, "aside_Å": 1.21}, {"element": "C", "ahead_Å": 3.55, "aside_Å": 0.19}, {"element": "C", "ahead_Å": 4.38, "aside_Å": 1.48}, {"element": "C", "ahead_Å": 4.5, "aside_Å": 1.04}]}, "threshold_displacement_energy_in_r²SCAN": {"for_any_lasting_damage": {"eV": 31.1, "between_eV": [29.7, 32.6]}, "for_a_vacancy_and_an_interstitial": {"eV": 31.1, "between_eV": [29.7, 32.6]}, "about": "Each is the middle of the two kicks that it lies between. The second needs an empty site: one that is left over when as many sites as possible are each given an atom of their own, within 0.8 of their shortest bond, or 0.65 for an atom of another element that has a nearer site. The second is usually sought up to three times the first, or 153 eV. The first also counts switched bonds and swapped atoms, if they cost over 0.5 eV. Either counts damage among any of the crystal's elements, and not only the struck one."}, "kicks_tried_in_r²SCAN": [{"kick_eV": 11.9, "outcome": "no damage: the crystal healed", "farthest_move_of_the_struck_atom_Å": 0.85, "most_kinetic_energy_of_another_atom_eV": 1.2, "fs": 39, "steps": 26, "drift_in_energy_as_percent_of_the_kick": 1.0}, {"kick_eV": 17.2, "outcome": "no damage: the crystal healed", "farthest_move_of_the_struck_atom_Å": 1.15, "most_kinetic_energy_of_another_atom_eV": 1.3, "fs": 58, "steps": 40, "drift_in_energy_as_percent_of_the_kick": 0.0}, {"kick_eV": 20.6, "outcome": "no damage: the crystal healed", "farthest_move_of_the_struck_atom_Å": 1.47, "most_kinetic_energy_of_another_atom_eV": 3.2, "fs": 74, "steps": 52, "drift_in_energy_as_percent_of_the_kick": 0.5}, {"kick_eV": 24.8, "outcome": "no damage: the crystal healed", "farthest_move_of_the_struck_atom_Å": 1.82, "most_kinetic_energy_of_another_atom_eV": 2.1, "fs": 77, "steps": 60, "drift_in_energy_as_percent_of_the_kick": -0.1}, {"kick_eV": 29.7, "outcome": "no damage: the crystal healed", "farthest_move_of_the_struck_atom_Å": 2.11, "most_kinetic_energy_of_another_atom_eV": 2.4, "fs": 81, "steps": 69, "drift_in_energy_as_percent_of_the_kick": 0.0}, {"kick_eV": 32.6, "outcome": "damage (empty sites: 1 C; atoms between sites or sharing one: 2 C)", "farthest_move_of_the_struck_atom_Å": 3.15, "most_kinetic_energy_of_another_atom_eV": 2.5, "stored_energy_eV": 18.74, "fs": 172, "steps": 97, "drift_in_energy_as_percent_of_the_kick": 0.0}, {"kick_eV": 35.7, "outcome": "damage (empty sites: 1 C; atoms between sites or sharing one: 2 C)", "farthest_move_of_the_struck_atom_Å": 3.34, "most_kinetic_energy_of_another_atom_eV": 2.3, "stored_energy_eV": 18.72, "fs": 148, "steps": 75, "drift_in_energy_as_percent_of_the_kick": 1.1}], "course_of_the_weakest_damaging_kick_in_r²SCAN": {"kick_eV": 32.6, "columns": ["fs", "the struck atom's distance from its site, Å", "its kinetic energy, eV", "the cell's potential energy, eV"], "rows": [[2.46, 0.54, 26.56, 5.99], [3.47, 0.75, 22.58, 9.76], [5.11, 1.04, 17.26, 14.42], [7.64, 1.43, 12.95, 17.93], [10.6, 1.81, 7.77, 22.4], [16.59, 2.26, 1.19, 27.78], [23.96, 2.38, 0.0, 29.26], [37.95, 2.43, 0.59, 27.74], [53.38, 2.79, 0.58, 25.3], [80.5, 2.96, 0.05, 24.54], [121.67, 3.01, 0.18, 23.88]], "highest_potential_energy": {"eV": 29.76, "as_percent_of_the_kick": 91, "fs": 29.1, "the_struck_atom's_distance_from_its_site_Å": 2.37}, "most_kinetic_energy_of_another_atom": {"element": "C", "eV": 2.55, "fs": 48.4}, "closest_approaches_Å": {"C–C": 1.11}, "error_of_the_PAW_files_for_two_free_atoms_that_close_as_percent_of_the_kick": {"C–C": 0.1}}, "what_it_leaves_in_r²SCAN": {"kick_eV": 32.6, "the_struck_atom_ends": "sharing a site of C with an atom of C, 2.9 Å from its start", "empty_sites": [{"element": "C", "from_the_struck_atom's_site_Å": 0.0}], "atoms_out_of_place": 2, "those_atoms": [{"atom": "the struck C (number 0)", "moved_Å": 2.89, "nearest_site": "C", "from_that_site_Å": 0.66, "from_the_nearest_empty_site_or_its_periodic_image_Å": 2.89, "shares_that_site_with_number": 50, "neighbours_Å": [["C", 1.28], ["C", 1.39], ["C", 1.4]]}, {"atom": "another C (number 50)", "moved_Å": 0.62, "nearest_site": "C", "from_that_site_Å": 0.62, "from_the_nearest_empty_site_or_its_periodic_image_Å": 4.17, "shares_that_site_with_number": 0, "neighbours_Å": [["C", 1.28], ["C", 1.4], ["C", 1.4]]}], "atoms_that_took_a_like_atom's_site": 0, "stored_energy_eV": 18.74, "stored_as_percent_of_the_kick": 57}, "energies_by_method": {"about": "Single points in VASP, without spin, on the r²SCAN structures from the kick of 32.6 eV, each less the perfect cell's energy in the same method. They show how far the methods agree on the energies behind the threshold, and aren't thresholds themselves.", "potential_energy_of_its_highest_frame": {"r²SCAN": {"eV": 29.76}, "PBEsol": {"eV": 28.1, "percent_over_r²SCAN": -5.6}, "RPBE": {"eV": 28.58, "percent_over_r²SCAN": -3.9}, "HSE06": {"eV": 30.63, "percent_over_r²SCAN": 2.9}, "with_other_settings": {"r²SCAN on four k-points": {"eV": 29.87, "percent_over_r²SCAN": 0.4}, "r²SCAN at 900 eV, with the PAW files C_h_GW": {"eV": 29.78, "percent_over_r²SCAN": 0.1}}, "the_methods_agree_on_its_sign": true}, "energy_stored_in_the_relaxed_damage": {"r²SCAN": {"eV": 18.74}, "PBEsol": {"eV": 17.92, "percent_over_r²SCAN": -4.4}, "RPBE": {"eV": 18.24, "percent_over_r²SCAN": -2.7}, "HSE06": {"eV": 19.45, "percent_over_r²SCAN": 3.8}, "with_other_settings": {"r²SCAN on four k-points": {"eV": 18.89, "percent_over_r²SCAN": 0.8}, "r²SCAN at 900 eV, with the PAW files C_h_GW": {"eV": 18.74, "percent_over_r²SCAN": 0.0}}, "the_methods_agree_on_its_sign": true}, "spin": "In r²SCAN, from parallel moments on the atoms around the damage, spin lowers its energy by 0.52 eV (3%), with a net moment of 2.0 μB."}, "projectiles_from_r²SCAN's_threshold_for_any_damage": {"about": "The least energy with which each could hand a free atom of this element 31.1 eV, in one head-on collision. These aren't a real ion's thresholds: it loses energy on its way in and pushes on several atoms at once, but in a compound can hand on more by way of another element's atom.", "ions_eV": {"H": 109.0, "He": 41.5, "B": 31.2, "F": 32.8, "Ar": 43.7, "As": 65.3, "Xe": 101.0}, "electron_keV": 149.0}, "repeats": [{"method": "PBEsol in place of r²SCAN, at its own lattice constants", "about": "Its search began at the main one's two deciding kicks, and has the same steps of 9.5%, so a smaller change may not show. Even two runs of one kick with the same settings can end differently, as tiny differences grow, so a change needn't come from what was altered.", "threshold_for_any_lasting_damage_eV": 31.1, "percent_over_the_main_one": 0, "kicks_that_left_no_damage_eV": [29.7], "kicks_that_left_damage_eV": [32.6]}], "structures": {"about": "Lengths are in Å, positions are Cartesian, and atoms are counted from 0.", "primitive_cell": {"symbols": ["C", "C"], "cell": [[0.0, 1.7788, 1.7788], [1.7788, 0.0, 1.7788], [1.7788, 1.7788, 0.0]], "positions": [[2.6682, 2.6682, 2.6682], [0.0, 0.0, 0.0]]}, "struck_atom_of_the_primitive_cell": 0, "supercell_in_primitive_vectors": [[-5, 2, 3], [3, 3, -2], [-4, 2, -2]], "struck_atom_of_the_supercell": {"number": 0, "starts_at": [11.562, -9.783, -4.447]}, "supercell_after_the_kick_of_32.6_eV": {"symbols": ["C", "C", "C", "C", "C", "C", "C", "C", "C", "C", "C", "C", "C", "C", "C", "C", "C", "C", "C", "C", "C", "C", "C", "C", "C", "C", "C", "C", "C", "C", "C", "C", "C", "C", "C", "C", "C", "C", "C", "C", "C", "C", "C", "C", "C", "C", "C", "C", "C", "C", "C", "C", "C", "C", "C", "C", "C", "C", "C", "C", "C", "C", "C", "C", "C", "C", "C", "C", "C", "C", "C", "C", "C", "C", "C", "C", "C", "C", "C", "C", "C", "C", "C", "C", "C", "C", "C", "C", "C", "C", "C", "C", "C", "C", "C", "C", "C", "C", "C", "C", "C", "C", "C", "C", "C", "C", "C", "C", "C", "C", "C", "C", "C", "C", "C", "C", "C", "C", "C", "C", "C", "C", "C", "C", "C", "C", "C", "C", "C", "C", "C", "C", "C", "C", "C", "C", "C", "C", "C", "C", "C", "C", "C", "C", "C", "C", "C", "C", "C", "C", "C", "C", "C", "C", "C", "C", "C", "C", "C", "C", "C", "C", "C", "C", "C", "C", "C", "C", "C", "C", "C", "C", "C", "C", "C", "C", "C", "C", "C", "C", "C", "C", "C", "C"], "cell": [[8.894, -3.5576, -5.3364], [1.7788, 1.7788, 10.6728], [0.0, -10.6728, -3.5576]], "positions": [[14.46, -9.78, -4.45], [8.89, -12.45, -7.11], [9.82, -9.79, -2.71], [7.11, -12.45, -5.33], [11.53, -7.97, -2.67], [8.91, -10.67, -5.32], [11.55, -9.79, -0.89], [8.89, -12.47, -3.56], [8.01, -8.01, -2.67], [5.34, -10.66, -5.35], [9.78, -6.21, -2.67], [7.12, -8.89, -5.34], [11.56, -4.44, -2.67], [8.88, -7.09, -5.32], [9.8, -8.02, -0.9], [7.12, -10.67, -3.56], [11.57, -6.22, -0.89], [8.91, -8.89, -3.57], [11.57, -8.01, 0.88], [8.91, -10.68, -1.79], [6.24, -8.0, -0.84], [3.56, -10.67, -3.57], [8.07, -6.24, -0.9], [5.34, -8.89, -3.55], [9.8, -4.45, -0.89], [7.11, -7.12, -3.54], [11.53, -2.71, -0.89], [8.88, -5.33, -3.55], [8.12, -8.09, 0.9], [5.34, -10.67, -1.78], [9.81, -6.23, 0.89], [7.12, -8.89, -1.77], [11.57, -4.45, 0.89], [8.92, -7.12, -1.79], [9.82, -8.01, 2.69], [7.12, -10.68, 0.0], [11.57, -6.22, 2.68], [8.95, -8.94, 0.0], [11.61, -8.0, 4.5], [8.89, -10.68, 1.78], [4.31, -6.22, -0.87], [1.78, -8.9, -3.56], [6.19, -4.46, -0.84], [3.56, -7.11, -3.55], [8.0, -2.67, -0.89], [5.33, -5.34, -3.54], [9.79, -0.91, -0.89], [7.1, -3.56, -3.54], [4.31, -8.11, 0.88], [1.77, -10.67, -1.78], [6.84, -6.23, 0.9], [3.55, -8.92, -1.79], [8.11, -4.37, 0.89], [5.32, -7.1, -1.73], [9.8, -2.66, 0.89], [7.1, -5.36, -1.74], [11.54, -0.91, 0.88], [8.88, -3.57, -1.78], [6.2, -7.99, 2.62], [3.55, -10.68, 0.0], [8.08, -6.21, 2.69], [5.33, -8.92, 0.01], [9.81, -4.44, 2.68], [7.32, -7.22, 0.02], [11.57, -2.67, 2.67], [8.94, -5.33, -0.01], [8.0, -7.99, 4.43], [5.34, -10.68, 1.78], [9.8, -6.22, 4.47], [7.13, -8.9, 1.77], [11.55, -4.43, 4.45], [8.96, -7.14, 1.79], [9.79, -8.0, 6.23], [7.11, -10.67, 3.56], [11.57, -6.2, 6.23], [8.9, -8.89, 3.56], [4.31, -4.34, 0.89], [1.78, -7.12, -1.77], [6.23, -2.65, 0.89], [3.5, -5.33, -1.78], [8.01, -0.89, 0.88], [5.32, -3.56, -1.76], [4.32, -6.23, 2.64], [1.75, -8.93, -0.01], [6.24, -4.45, 2.62], [3.5, -7.25, -0.02], [8.01, -2.66, 2.66], [5.09, -5.24, 0.02], [9.79, -0.89, 2.67], [7.12, -3.55, 0.02], [6.22, -6.22, 4.42], [3.5, -8.96, 1.78], [8.01, -4.45, 4.45], [5.1, -7.21, 1.75], [9.78, -2.66, 4.45], [7.32, -5.24, 1.77], [11.57, -0.89, 4.45], [8.94, -3.52, 1.78], [8.0, -6.22, 6.23], [5.33, -8.89, 3.54], [9.77, -4.44, 6.24], [7.11, -7.09, 3.52], [11.54, -2.66, 6.23], [8.93, -5.33, 3.58], [2.64, -2.62, 0.89], [0.03, -5.33, -1.75], [4.45, -0.88, 0.88], [1.77, -3.53, -1.78], [6.23, 0.89, 0.89], [3.55, -1.76, -1.79], [4.45, -2.65, 2.67], [1.76, -5.22, -0.01], [6.23, -0.89, 2.67], [3.5, -3.48, 0.0], [8.02, 0.88, 2.67], [5.34, -1.76, -0.01], [4.45, -4.45, 4.43], [1.76, -7.23, 1.79], [6.23, -2.67, 4.44], [3.5, -5.2, 1.8], [8.01, -0.89, 4.45], [5.33, -3.53, 1.76], [9.81, 0.86, 4.45], [7.12, -1.77, 1.78], [4.45, -6.23, 6.22], [1.78, -8.91, 3.57], [6.22, -4.45, 6.23], [3.51, -7.12, 3.56], [8.0, -2.67, 6.24], [5.33, -5.35, 3.51], [9.77, -0.89, 6.23], [7.12, -3.56, 3.55], [11.56, 0.89, 6.23], [8.89, -1.78, 3.56], [6.22, -6.23, 8.02], [3.56, -8.89, 5.33], [7.99, -4.45, 8.03], [5.34, -7.11, 5.32], [9.76, -2.67, 8.03], [7.11, -5.33, 5.33], [11.55, -0.9, 8.0], [8.88, -3.55, 5.34], [4.45, 0.88, 2.67], [1.76, -1.75, 0.0], [4.45, -0.89, 4.45], [1.76, -3.52, 1.78], [6.23, 0.88, 4.45], [3.55, -1.76, 1.77], [4.45, -2.67, 6.22], [1.78, -5.34, 3.55], [6.22, -0.89, 6.23], [3.56, -3.54, 3.56], [8.0, 0.89, 6.23], [5.34, -1.78, 3.56], [4.43, -4.45, 8.0], [1.79, -7.13, 5.34], [6.21, -2.67, 8.02], [3.56, -5.34, 5.33], [8.0, -0.89, 8.02], [5.34, -3.56, 5.33], [9.79, 0.89, 8.01], [7.11, -1.78, 5.34], [2.64, 2.63, 2.66], [-0.01, 0.01, 0.01], [4.44, 0.87, 6.22], [1.79, -1.77, 3.55], [4.44, -0.88, 8.0], [1.8, -3.56, 5.33], [6.22, 0.9, 7.99], [3.56, -1.78, 5.34], [4.42, -2.63, 9.79], [1.8, -5.35, 7.12], [6.21, -0.86, 9.78], [3.56, -3.56, 7.11], [8.0, 0.9, 9.78], [5.33, -1.78, 7.12], [4.44, 2.68, 7.99], [1.77, -0.02, 5.34], [4.44, 0.9, 9.78], [1.79, -1.78, 7.12], [6.22, 2.68, 9.78], [3.56, 0.0, 7.12], [4.45, 2.66, 11.55], [1.78, 0.01, 8.9]]}}, "run_times": ["r²SCAN relaxation of the crystal's own cell in VASP (2 atoms): 37 s on 16 vCPUs (AMD EPYC).", "r²SCAN relaxation in VASP (184 atoms): 259 s on 32 vCPUs (AMD EPYC).", "a leg of a r²SCAN trajectory in VASP, 10 runs (184 atoms): 310 to 3,688 s each on 32 vCPUs (AMD EPYC, Intel Xeon).", "r²SCAN relaxation after a trajectory, in VASP, 2 runs (184 atoms): 424 to 926 s each on 32 vCPUs (AMD EPYC, Intel Xeon).", "single points in VASP (r²SCAN, PBEsol, RPBE), 3 runs (184 atoms): 99 to 362 s each on 32 vCPUs (AMD EPYC).", "single point in VASP (r²SCAN), 7 runs (184 atoms): 162 to 458 s each on 32 vCPUs (AMD EPYC, Intel Xeon).", "single points in VASP (r²SCAN, HSE06), 3 runs (184 atoms): 513 to 1,479 s each on 32 vCPUs (AMD EPYC).", "r²SCAN single point in VASP, with Bader's charges by critic2 (184 atoms): 113 s on 32 vCPUs (AMD EPYC).", "PBEsol relaxation of the crystal's own cell in VASP (2 atoms): 14 s on 16 vCPUs (AMD EPYC).", "PBEsol relaxation in VASP (184 atoms): 92 s on 32 vCPUs (AMD EPYC).", "a leg of a PBEsol trajectory in VASP, 3 runs (184 atoms): 391 to 3,644 s each on 32 vCPUs (AMD EPYC, Intel Xeon).", "PBEsol relaxation after a trajectory, in VASP (184 atoms): 244 s on 32 vCPUs (AMD EPYC)."]}